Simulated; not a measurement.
{"formula": "Sr2Ir2ZnGa", "space_group": "Ibam", "property": "electric field gradients and quadrupole couplings", "method": {"name": "r²SCAN", "program": "dft", "known_error": "These runs use's own PAW data, which differ from the ground state's."}, "notes": ["The gradients are for atoms at rest. Vzz is the tensor's principal value of largest size. A coupling is the size of eQVzz/h, for the isotope's tabulated quadrupole moment Q (Stone, IAEA, INDC(NDS)-0833, 2021).", "Spin–orbit coupling is left out, which can move the gradients at and beside Ir. In our tests it moved some heavy elements' by next to nothing, and Bi's in Bi₂Se₃ by over half."], "caution": "Some of these results are doubtful; see the notes after them.", "structure": {"cell": {"a": 6.209, "b": 13.908, "c": 6.222}, "sites": [["Sr", "8j", 0.2467, 0.1696, 0], ["Ir", "8j", 0.2412, 0.4085, 0], ["Zn", "4a", 0, 0, 0.25], ["Ga", "4b", 0.5, 0, 0.25]], "relaxed_in": "r²SCAN", "starting_structure": "a calculated one from the Alexandria database"}, "values": {"sites": {"Sr": {"Vzz_1e21_V_per_m2": -0.96, "asymmetry": 0.22, "isotope": "87Sr", "quadrupole_coupling_size_MHz": 7.09, "highest_NQR_line_MHz": 1.18}, "Ir": {"Vzz_1e21_V_per_m2": 1.76, "asymmetry": 0.96, "Vzz_axis": "at 39° to its shortest bond (to Ga)", "isotope": "191Ir", "quadrupole_coupling_size_MHz": 34.8, "highest_NQR_line_MHz": 19.9}, "Zn": {"Vzz_1e21_V_per_m2": 1.34, "asymmetry": 0.16, "isotope": "67Zn", "quadrupole_coupling_size_MHz": 3.96, "highest_NQR_line_MHz": 1.18}, "Ga": {"Vzz_1e21_V_per_m2": 0.22, "asymmetry": 0.42, "isotope": "69Ga", "quadrupole_coupling_size_MHz": 0.907, "highest_NQR_line_MHz": 0.467}}}, "ground_state": {"method": "r²SCAN", "program": "dft", "energy_above_hull_meV_per_atom": 73, "magnetic_order": "none"}, "notes_on_the_results": {"notes": ["At Ir, a coarser mesh of k-points changes the gradient by 10%.", "By Löwdin's projections in the DFT code, Ir's d orbitals hold 8.39 electrons, and dxy + dx²−y² − (dxz + dyz)/2 − dz² is +0.04, with z along the axis of Vzz. These counts move charge from anions to cations, so they compare only between sites with like neighbours, and to about 0.03 electron. A positive imbalance makes Vzz more positive, but uneven p orbitals, which aren't counted, often outweigh it.", "The gradient at Ir is less sure than the known error says.", "At Sr, Zn and Ga, a coarser mesh of k-points may change the gradient by up to a quarter, or by 0.04 × 10²¹ V/m² where it is small.", "Where the asymmetry is near 1, Vzz's sign and axis say little."]}, "run_times": {"this_property": ["r²SCAN single point with electric field gradients (12 atoms, 720 k-points): 60 s on 4 vCPUs (Intel Xeon).", "r²SCAN single point with electric field gradients on a coarser k-mesh as a check (12 atoms, 320 k-points): 44 s on 4 vCPUs (Intel Xeon).", "r²SCAN single point (12 atoms, 320 k-points): 38 s on 4 vCPUs (AMD EPYC).", "Together these used 9.5 vCPU-minutes."]}}